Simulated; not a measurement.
{"material": "amorphous Si₁O₀.₄₄N₁.₀₄ on monolayer MoS₂", "family": "amorphous insulators on monolayer channels", "design": {"channel": "MoS2", "host": "Si", "guest": null, "share": 0.5, "nitrogen": 0.7}, "what": "one periodic stack of amorphous Si₁O₀.₄₄N₁.₀₄ and monolayer MoS₂, with two interfaces", "formula": "Mo12H8N60O26S24Si56", "method": "A stack is periodic, with one perfect trigonal prismatic sheet of 12 formula units between the two faces of a film of the insulator. The film was melted and quenched alone by the learned potential PET-MAD, with every mass set to 25 u, and four hydrogens on each face, which extra anions balance (two H₂O in an oxide). Restraints kept it within 21 Å, the anions apart, and each hydrogen on an anion near its face. That potential, with D3's dispersion, laid the sheet on the film and set the stack's height. Then r²SCAN+rVV10 relaxed its atoms for up to about eight steps at Γ, and r²SCAN at one other k-point lined up the sheet and the film's middle by the potentials at their atoms. The insulator's edges are medians over 5 cells of the glass alone, which PET-MAD quenched and r²SCAN relaxed. They are from PBE0 with 1/ε∞ of exact exchange, in one snapshot of PET-MAD's zero-point and 300 K vibrations. The sheet is cut from the 2H crystal, as r²SCAN+rVV10 relaxes that. Its edges are the free sheet's in HSE06, each moved as spin–orbit coupling moves r²SCAN's. The code is our DFT code, but for the crystal, the spin–orbit shifts and the glass's ε∞, which are VASP's.", "check_against_measurements": {"summary": "This method failed its check, against 20 barriers for holes by photoemission on MoS₂ and WS₂ of one or more layers. A change of insulator was 1.31 eV off (root mean square), where 0.5 was allowed and predicting no change gives 1.28. The values were 1.0 eV off, and the worst, one each of TiO₂ and ZnO, 2.5 eV. Three changes of channel on silica were 0.95 eV off, against 0.57. Six conduction edges by internal photoemission were from 0.4 eV too low to 1.4 eV too high. These figures are from before hydrogen was tethered to the anions in the melt. The channel's gap, which the barrier for electrons subtracts, is unchecked, as are the density, the permittivity and the bonds.", "properties": {}}, "caveats": ["The barriers rest on the dipoles of the film's faces, which the potential and the assumed amount of hydrogen set, and the standard errors leave that out. The potential feels no long-range field, and nothing keeps a film unpolarised. So a stack's barriers are for the film's middle, between faces whose own can differ by 2 eV. An insulator that is grown on a sheet may meet it quite differently, and its screening of the sheet's gap isn't included.", "A stack has a gap if r²SCAN gives it over 0.3 eV at its one k-point. The others are averaged in, and the mean is unsound if they are the majority.", "By our own rule, a cell is partly crystallised if its cations' strongest Bragg peak is over half a perfect crystal's. Glassy ones have 0.15 to 0.4 of it, and some lie between.", "The hybrid's gaps of these glasses can miss those of real films by about 2 eV either way. Silica's is 9.9 eV against a measured 8.9 (Afanas'ev and Stesmans, 2000).", "The quick quench leaves defects in some films, such as molecules of water, or silicon with under four anions."], "this_stack": {"electron_barrier_ev": null, "hole_barrier_ev": null, "r2scan_gap_at_one_k_point_ev": 0.008}, "mean_of_all_stacks": {"electron_barrier_ev": null, "hole_barrier_ev": null, "percent_with_a_gap": 43.75}, "partly_crystallised": false, "strongest_bragg_peak_of_the_cations": 0.205, "closest_pair_across_without_hydrogen": {"atoms": "S–N", "angstrom": 2.81}, "hydrogens_on_no_anion": 0, "oxygens_with_two_or_more_hydrogens": 0, "silicons_with_under_four_anions": 6, "quench_ps": 14.4, "structure_from_learned_potential": {"lattice_angstrom": [[11.0, 0.0, 0.0], [-5.5, 9.526, 0.0], [0.0, 0.0, 26.935]], "sites_fractional": [["Mo", 0.1562, 0.6657, 0.043], ["S", 0.8214, 0.3311, 0.9855], ["S", 0.8229, 0.3309, 0.1007], ["Mo", 0.3224, 0.9975, 0.0436], ["S", 0.9892, 0.6645, 0.9852], ["S", 0.9891, 0.6644, 0.1009], ["Mo", 0.1563, 0.1649, 0.0432], ["S", 0.8234, 0.8308, 0.9844], ["S", 0.8225, 0.831, 0.1002], ["Mo", 0.3244, 0.4985, 0.0429], ["S", 0.9906, 0.1632, 0.9852], ["S", 0.9889, 0.1642, 0.1006], ["Mo", 0.4896, 0.8319, 0.0431], ["S", 0.1578, 0.4995, 0.9859], ["S", 0.1554, 0.4972, 0.0995], ["Mo", 0.4893, 0.3312, 0.0432], ["S", 0.1567, 0.9979, 0.986], ["S", 0.1552, 0.9982, 0.1012], ["Mo", 0.6572, 0.6655, 0.0428], ["S", 0.323, 0.3311, 0.9854], ["S", 0.3229, 0.3318, 0.1009], ["Mo", 0.8231, 0.997, 0.0427], ["S", 0.4903, 0.6658, 0.9851], ["S", 0.4904, 0.6658, 0.1006], ["Mo", 0.656, 0.1642, 0.043], ["S", 0.3227, 0.8322, 0.9855], ["S", 0.3227, 0.8312, 0.101], ["Mo", 0.8227, 0.4977, 0.0431], ["S", 0.4886, 0.1639, 0.9857], ["S", 0.4899, 0.165, 0.1009], ["Mo", 0.9884, 0.8307, 0.0432], ["S", 0.6561, 0.4977, 0.9852], ["S", 0.6565, 0.4987, 0.1008], ["Mo", 0.9888, 0.3297, 0.0426], ["S", 0.656, 0.9981, 0.9849], ["S", 0.6574, 0.9987, 0.1002], ["Si", 0.1257, 0.902, 0.7238], ["N", 0.125, 0.123, 0.3399], ["N", 0.3527, 0.6808, 0.2996], ["Si", 0.1656, 0.6536, 0.3908], ["O", 0.2993, 0.6275, 0.3939], ["O", 0.0918, 0.5582, 0.6128], ["N", 0.9244, 0.027, 0.6378], ["N", 0.091, 0.0475, 0.5492], ["O", 0.4759, 0.0754, 0.4618], ["Si", 0.6977, 0.7109, 0.5753], ["Si", 0.6177, 0.631, 0.4157], ["Si", 0.6781, 0.3786, 0.3884], ["N", 0.8593, 0.1315, 0.7183], ["Si", 0.9464, 0.4135, 0.8431], ["Si", 0.8754, 0.6135, 0.8236], ["Si", 0.049, 0.1784, 0.5376], ["Si", 0.3036, 0.9329, 0.3257], ["Si", 0.8764, 0.6537, 0.5556], ["Si", 0.4281, 0.7209, 0.2398], ["N", 0.8807, 0.5425, 0.7694], ["Si", 0.002, 0.9465, 0.6027], ["N", 0.6196, 0.5716, 0.6196], ["N", 0.7784, 0.5038, 0.6887], ["O", 0.4225, 0.0528, 0.7904], ["O", 0.0379, 0.4959, 0.3815], ["Si", 0.5899, 0.8044, 0.7319], ["N", 0.3193, 0.2393, 0.7687], ["Si", 0.0262, 0.0965, 0.8336], ["N", 0.3004, 0.6373, 0.8608], ["N", 0.1369, 0.7316, 0.441], ["N", 0.1342, 0.3222, 0.5767], ["O", 0.8177, 0.9684, 0.3623], ["N", 0.7124, 0.7936, 0.4329], ["Si", 0.9533, 0.5852, 0.7101], ["Si", 0.6187, 0.4839, 0.4942], ["N", 0.2551, 0.0016, 0.2817], ["Si", 0.0997, 0.2428, 0.3083], ["Si", 0.4345, 0.0204, 0.5172], ["N", 0.6038, 0.3413, 0.7835], ["N", 0.4446, 0.0102, 0.3608], ["O", 0.5342, 0.3677, 0.5363], ["N", 0.5028, 0.5029, 0.4586], ["N", 0.7675, 0.8617, 0.7326], ["N", 0.2133, 0.5973, 0.5153], ["O", 0.2589, 0.6425, 0.6876], ["Si", 0.1563, 0.7063, 0.5014], ["Si", 0.416, 0.0955, 0.4057], ["Si", 0.1863, 0.4935, 0.7156], ["N", 0.0982, 0.0197, 0.8625], ["N", 0.19, 0.3459, 0.6914], ["O", 0.0201, 0.6986, 0.5288], ["N", 0.8215, 0.9547, 0.1849], ["N", 0.281, 0.4997, 0.7684], ["Si", 0.3806, 0.6555, 0.8031], ["N", 0.81, 0.4652, 0.8625], ["Si", 0.2338, 0.3198, 0.7555], ["Si", 0.6758, 0.8992, 0.2207], ["O", 0.8761, 0.0996, 0.552], ["N", 0.0659, 0.7477, 0.6894], ["N", 0.152, 0.9273, 0.6143], ["N", 0.9838, 0.3234, 0.8869], ["Si", 0.8661, 0.9037, 0.4092], ["Si", 0.1499, 0.1218, 0.4027], ["Si", 0.6606, 0.0756, 0.6964], ["N", 0.3411, 0.5401, 0.6175], ["N", 0.512, 0.886, 0.2142], ["Si", 0.5112, 0.6324, 0.6342], ["Si", 0.1944, 0.5433, 0.2739], ["N", 0.7281, 0.4665, 0.4483], ["Si", 0.8266, 0.077, 0.3235], ["N", 0.5406, 0.9343, 0.7295], ["Si", 0.5276, 0.8941, 0.5969], ["Si", 0.1255, 0.0343, 0.2845], ["N", 0.2352, 0.4212, 0.3078], ["O", 0.032, 0.4884, 0.2872], ["N", 0.2982, 0.9545, 0.7051], ["Si", 0.7564, 0.835, 0.798], ["O", 0.5183, 0.6858, 0.6906], ["O", 0.5317, 0.9669, 0.5434], ["Si", 0.6447, 0.3568, 0.8442], ["O", 0.256, 0.2869, 0.4159], ["N", 0.0114, 0.4572, 0.7122], ["Si", 0.4596, 0.2744, 0.5847], ["O", 0.8515, 0.2771, 0.8047], ["Si", 0.2425, 0.3604, 0.6265], ["Si", 0.904, 0.9965, 0.6999], ["O", 0.1208, 0.8844, 0.7826], ["Si", 0.2577, 0.6341, 0.6262], ["O", 0.0843, 0.2853, 0.4901], ["Si", 0.6997, 0.4739, 0.6324], ["N", 0.4829, 0.539, 0.3684], ["Si", 0.9374, 0.4322, 0.592], ["N", 0.778, 0.0193, 0.2675], ["Si", 0.3644, 0.5833, 0.348], ["N", 0.1686, 0.7818, 0.3522], ["N", 0.4829, 0.2472, 0.8616], ["O", 0.9693, 0.9112, 0.264], ["N", 0.6622, 0.026, 0.635], ["O", 0.9988, 0.0522, 0.4326], ["O", 0.9543, 0.3938, 0.5362], ["N", 0.2659, 0.5915, 0.2169], ["N", 0.833, 0.5079, 0.5914], ["Si", 0.4241, 0.3878, 0.4096], ["O", 0.579, 0.3084, 0.6267], ["N", 0.8473, 0.013, 0.8188], ["O", 0.3376, 0.2867, 0.6151], ["O", 0.2592, 0.8902, 0.5208], ["N", 0.7228, 0.548, 0.4056], ["N", 0.0718, 0.2238, 0.7904], ["N", 0.7184, 0.2467, 0.7116], ["O", 0.0476, 0.7185, 0.8494], ["N", 0.5827, 0.7218, 0.236], ["N", 0.2964, 0.7554, 0.7855], ["Si", 0.2177, 0.9999, 0.5578], ["N", 0.4949, 0.2787, 0.3966], ["Si", 0.0388, 0.8683, 0.8342], ["N", 0.2312, 0.0252, 0.4151], ["N", 0.9534, 0.2457, 0.3309], ["Si", 0.8379, 0.1103, 0.6095], ["Si", 0.9335, 0.3943, 0.3379], ["Si", 0.1648, 0.6487, 0.8316], ["Si", 0.3821, 0.9184, 0.7539], ["Si", 0.1177, 0.4252, 0.5255], ["Si", 0.2272, 0.8543, 0.6516], ["N", 0.8908, 0.2824, 0.6283], ["N", 0.3916, 0.1136, 0.558], ["Si", 0.7252, 0.3933, 0.7389], ["Si", 0.1165, 0.8473, 0.4027], ["Si", 0.4281, 0.2045, 0.7962], ["N", 0.7305, 0.6352, 0.5246], ["N", 0.7677, 0.3428, 0.3489], ["Si", 0.8946, 0.1652, 0.7829], ["O", 0.0449, 0.9909, 0.7145], ["N", 0.0882, 0.1639, 0.2517], ["N", 0.347, 0.8152, 0.618], ["O", 0.963, 0.8311, 0.3934], ["Si", 0.8901, 0.2979, 0.6906], ["N", 0.8528, 0.7598, 0.8239], ["N", 0.8721, 0.7848, 0.5915], ["N", 0.586, 0.7732, 0.5915], ["Si", 0.9254, 0.0189, 0.235], ["N", 0.5655, 0.7425, 0.7931], ["H", 0.6194, 0.6601, 0.2481], ["H", 0.4841, 0.9599, 0.2114], ["H", 0.2288, 0.5614, 0.1822], ["H", 0.3108, 0.4176, 0.2864], ["H", 0.8999, 0.2461, 0.9054], ["H", 0.0561, 0.3803, 0.9134], ["H", 0.4353, 0.2046, 0.8943], ["H", 0.2832, 0.5633, 0.8866]]}, "structure_after_r2scan": {"lattice_angstrom": [[11.0, 0.0, 0.0], [-5.5, 9.526, 0.0], [0.0, 0.0, 26.935]], "sites_fractional": [["Mo", 0.1315, 0.6327, 0.0426], ["S", 0.7965, 0.2966, 0.9845], ["S", 0.7981, 0.2972, 0.1002], ["Mo", 0.2977, 0.9642, 0.0427], ["S", 0.9652, 0.6312, 0.9841], ["S", 0.9637, 0.6309, 0.1004], ["Mo", 0.1314, 0.1314, 0.0419], ["S", 0.7986, 0.7973, 0.9833], ["S", 0.7974, 0.7979, 0.0999], ["Mo", 0.2996, 0.4643, 0.0423], ["S", 0.9649, 0.1302, 0.9837], ["S", 0.9637, 0.1297, 0.0997], ["Mo", 0.4643, 0.7977, 0.0418], ["S", 0.1339, 0.467, 0.9857], ["S", 0.1311, 0.4635, 0.0998], ["Mo", 0.4647, 0.2974, 0.0421], ["S", 0.1316, 0.9637, 0.9846], ["S", 0.1299, 0.9645, 0.1005], ["Mo", 0.6322, 0.6313, 0.0415], ["S", 0.2984, 0.2976, 0.9839], ["S", 0.2982, 0.2974, 0.1003], ["Mo", 0.7982, 0.9636, 0.0415], ["S", 0.4649, 0.6311, 0.9839], ["S", 0.4658, 0.6316, 0.0999], ["Mo", 0.6309, 0.1302, 0.0423], ["S", 0.2973, 0.7987, 0.9843], ["S", 0.2988, 0.7982, 0.1007], ["Mo", 0.798, 0.4642, 0.042], ["S", 0.4639, 0.1297, 0.9845], ["S", 0.465, 0.1313, 0.1005], ["Mo", 0.9637, 0.7972, 0.0421], ["S", 0.6313, 0.4636, 0.9838], ["S", 0.6316, 0.4648, 0.0999], ["Mo", 0.9641, 0.2965, 0.0419], ["S", 0.6308, 0.9641, 0.9837], ["S", 0.6325, 0.9635, 0.0995], ["Si", 0.1325, 0.9109, 0.7249], ["N", 0.1389, 0.1335, 0.3392], ["N", 0.3626, 0.6883, 0.2985], ["Si", 0.1739, 0.661, 0.3904], ["O", 0.3065, 0.633, 0.3927], ["O", 0.098, 0.5662, 0.6137], ["N", 0.9285, 0.0339, 0.6386], ["N", 0.0969, 0.0561, 0.5498], ["O", 0.4832, 0.0817, 0.4616], ["Si", 0.7038, 0.7188, 0.5762], ["Si", 0.6259, 0.6402, 0.4148], ["Si", 0.6877, 0.3845, 0.3889], ["N", 0.864, 0.1385, 0.7188], ["Si", 0.9455, 0.4175, 0.8445], ["Si", 0.8675, 0.6156, 0.8251], ["Si", 0.0542, 0.1865, 0.5382], ["Si", 0.3113, 0.9422, 0.3249], ["Si", 0.883, 0.6628, 0.5555], ["Si", 0.4343, 0.7323, 0.2382], ["N", 0.8849, 0.5537, 0.7703], ["Si", 0.0079, 0.9549, 0.6034], ["N", 0.6272, 0.5809, 0.621], ["N", 0.7833, 0.5079, 0.6894], ["O", 0.4285, 0.0601, 0.7914], ["O", 0.0441, 0.5036, 0.3823], ["Si", 0.5947, 0.8107, 0.7335], ["N", 0.3245, 0.2421, 0.7663], ["Si", 0.0336, 0.1049, 0.8345], ["N", 0.2983, 0.6419, 0.8617], ["N", 0.1453, 0.7384, 0.441], ["N", 0.14, 0.3305, 0.5771], ["O", 0.831, 0.9758, 0.3602], ["N", 0.7238, 0.8017, 0.4323], ["Si", 0.9575, 0.594, 0.7112], ["Si", 0.6245, 0.4931, 0.4942], ["N", 0.2618, 0.007, 0.28], ["Si", 0.1076, 0.2496, 0.308], ["Si", 0.4414, 0.0288, 0.517], ["N", 0.6089, 0.3483, 0.785], ["N", 0.4539, 0.0204, 0.3595], ["O", 0.539, 0.3778, 0.5366], ["N", 0.5109, 0.5122, 0.4577], ["N", 0.7728, 0.8705, 0.7346], ["N", 0.2203, 0.606, 0.5169], ["O", 0.2652, 0.6502, 0.688], ["Si", 0.163, 0.714, 0.5013], ["Si", 0.4245, 0.1034, 0.4051], ["Si", 0.1914, 0.5017, 0.7164], ["N", 0.1035, 0.0269, 0.8641], ["N", 0.1971, 0.3554, 0.6916], ["O", 0.0279, 0.7076, 0.5295], ["N", 0.8305, 0.9684, 0.1846], ["N", 0.2862, 0.5064, 0.7689], ["Si", 0.3823, 0.6615, 0.8043], ["N", 0.8178, 0.4683, 0.863], ["Si", 0.2405, 0.3253, 0.7553], ["Si", 0.6836, 0.9134, 0.2199], ["O", 0.8815, 0.1077, 0.553], ["N", 0.0717, 0.7563, 0.6902], ["N", 0.1586, 0.9352, 0.6144], ["N", 0.9842, 0.3189, 0.8853], ["Si", 0.8766, 0.9114, 0.4077], ["Si", 0.1598, 0.1293, 0.4018], ["Si", 0.6656, 0.0821, 0.6979], ["N", 0.348, 0.5485, 0.6179], ["N", 0.5185, 0.9002, 0.2146], ["Si", 0.5177, 0.6403, 0.6354], ["Si", 0.2029, 0.5511, 0.2735], ["N", 0.7328, 0.4712, 0.4491], ["Si", 0.8289, 0.0861, 0.3241], ["N", 0.5442, 0.9397, 0.7304], ["Si", 0.5335, 0.9027, 0.5979], ["Si", 0.1332, 0.0421, 0.2836], ["N", 0.2443, 0.4285, 0.3069], ["O", 0.0417, 0.4971, 0.2881], ["N", 0.3043, 0.9621, 0.7057], ["Si", 0.7629, 0.8449, 0.8001], ["O", 0.5245, 0.6913, 0.6923], ["O", 0.5385, 0.9764, 0.5444], ["Si", 0.6392, 0.3965, 0.8472], ["O", 0.265, 0.2941, 0.4167], ["N", 0.0169, 0.4667, 0.7129], ["Si", 0.4653, 0.2827, 0.5848], ["O", 0.8641, 0.2902, 0.8022], ["Si", 0.2487, 0.369, 0.6269], ["Si", 0.9089, 0.0036, 0.7009], ["O", 0.1287, 0.894, 0.7836], ["Si", 0.2643, 0.6418, 0.6264], ["O", 0.0887, 0.293, 0.4907], ["Si", 0.7055, 0.4811, 0.6331], ["N", 0.4909, 0.5466, 0.3678], ["Si", 0.9436, 0.4415, 0.5926], ["N", 0.7828, 0.029, 0.2677], ["Si", 0.3728, 0.5905, 0.3469], ["N", 0.1797, 0.7906, 0.3521], ["N", 0.4793, 0.2594, 0.8611], ["O", 0.9757, 0.9198, 0.2637], ["N", 0.6677, 0.0333, 0.6361], ["O", 0.0086, 0.0593, 0.4317], ["O", 0.9604, 0.4031, 0.5368], ["N", 0.2699, 0.6036, 0.2162], ["N", 0.839, 0.5169, 0.5919], ["Si", 0.4322, 0.3957, 0.4091], ["O", 0.5847, 0.3156, 0.6266], ["N", 0.8536, 0.0229, 0.8203], ["O", 0.3435, 0.2948, 0.6154], ["O", 0.2661, 0.8982, 0.521], ["N", 0.7298, 0.5537, 0.4063], ["N", 0.0788, 0.2279, 0.7897], ["N", 0.7224, 0.2529, 0.7127], ["O", 0.0597, 0.7299, 0.8515], ["N", 0.5881, 0.7331, 0.2315], ["N", 0.2994, 0.7628, 0.787], ["Si", 0.2238, 0.008, 0.5579], ["N", 0.5038, 0.2868, 0.3967], ["Si", 0.0471, 0.876, 0.8353], ["N", 0.2405, 0.0324, 0.4149], ["N", 0.9623, 0.253, 0.331], ["Si", 0.8434, 0.1189, 0.6105], ["Si", 0.9428, 0.4011, 0.3382], ["Si", 0.1651, 0.6572, 0.8322], ["Si", 0.3869, 0.9267, 0.755], ["Si", 0.1232, 0.4333, 0.5258], ["Si", 0.2331, 0.8624, 0.6524], ["N", 0.8957, 0.2912, 0.629], ["N", 0.3975, 0.1219, 0.5579], ["Si", 0.7289, 0.3994, 0.7408], ["Si", 0.1262, 0.855, 0.4023], ["Si", 0.4362, 0.214, 0.7969], ["N", 0.7357, 0.6432, 0.5252], ["N", 0.7751, 0.3453, 0.3494], ["Si", 0.9022, 0.1733, 0.7832], ["O", 0.0496, 0.9969, 0.7148], ["N", 0.0958, 0.1721, 0.2513], ["N", 0.353, 0.8231, 0.6188], ["O", 0.9726, 0.8377, 0.3926], ["Si", 0.8943, 0.3072, 0.6915], ["N", 0.8617, 0.771, 0.8253], ["N", 0.8789, 0.7941, 0.5912], ["N", 0.5918, 0.7811, 0.5927], ["Si", 0.9318, 0.0284, 0.2355], ["N", 0.5692, 0.7497, 0.7947], ["H", 0.6236, 0.6676, 0.2399], ["H", 0.4924, 0.9758, 0.2171], ["H", 0.2292, 0.5746, 0.1818], ["H", 0.3189, 0.4232, 0.2855], ["H", 0.8971, 0.2398, 0.9019], ["H", 0.0542, 0.3709, 0.913], ["H", 0.4209, 0.2338, 0.8923], ["H", 0.279, 0.5656, 0.8868]]}, "definitions": "The barrier for holes is the channel's valence edge less the insulator's, and that for electrons is the insulator's conduction edge less the channel's. By our own rule, the glass's valence edge passes over one filled level for every 20 anions, which in oxides usually puts it 0.2 to 0.7 eV under the highest, and with nitrogen can put it further. Its conduction edge passes over up to as many empty levels that are spread over fewer than ten atoms.", "notes_on_the_results": {"why_null": "Most of this design's stacks have no gap, so charge can cross their interfaces and pin the line-up. The mean barriers are left null, as are those of each stack with no gap."}, "run_times": ["r²SCAN and HSE06 on the channel in our DFT code, 2 runs (3 to 12 atoms): 8 to 30 s each on 16 vCPUs (AMD EPYC, Intel Xeon).", "melt, quench and vibrations of the glass with PET-MAD, 6 runs (129 atoms): 2,822 to 3,154 s each on 4 vCPUs (AMD EPYC).", "r²SCAN relaxation of the glass in our DFT code, 5 runs (129 atoms): 83 to 142 s each on 16 vCPUs (AMD EPYC, Intel Xeon).", "levels of the glass in our DFT code, once with HSE06 and twice with dielectric-dependent PBE0, 5 runs (129 atoms): 141 to 441 s each on 16 vCPUs (AMD EPYC, Intel Xeon).", "r²SCAN relaxation of the glass in our DFT code, with no result: 363 s on 16 vCPUs (Intel Xeon).", "melt and quench of the film with PET-MAD, 16 runs (150 atoms): 1,749 to 3,215 s each on 4 vCPUs (AMD EPYC).", "relaxation of the sheet on the film with PET-MAD and D3, 16 runs (186 atoms): 266 to 916 s each on 4 vCPUs (AMD EPYC, Intel Xeon).", "r²SCAN+rVV10 relaxation of the stack in our DFT code, 16 runs (186 atoms): 59 to 168 s each on 16 vCPUs (AMD EPYC)."]}